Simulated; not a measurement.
{"formula": "Pd7SbAs2", "space_group": "I4/mmm", "property": "plasma frequency and Fermi velocity", "method": {"name": "r²SCAN", "program": "The DFT code and BoltzTraP2 26.3.1", "known_error": "In our tests on 28 metals, its plasma frequencies missed the measured ones by 13% in the median and were mostly too high, most of all in the magnets Fe and FeSn, at 1.7 and 2.6 times the measured."}, "notes": ["BoltzTraP2 interpolated the bands from 2044 irreducible k-points. The sums over the Fermi surface are at 300 K, without spin–orbit coupling. The plasma frequency is Drude's, unscreened. All electrons are taken to have one mean free path λ, which isn't calculated. Correlations that make electrons heavier are left out."], "structure": {"cell": {"a": 4.1, "c": 19.703}, "sites": [["Pd", "2a", 0, 0, 0], ["Pd", "4d", 0, 0.5, 0.25], ["Pd", "8g", 0, 0.5, 0.1011], ["Sb", "2b", 0, 0, 0.5], ["As", "4e", 0, 0, 0.1728]], "relaxed_in": "r²SCAN", "starting_structure": "a calculated one from the Alexandria database"}, "values": {"plasma_frequency_eV": 4.34, "rms_fermi_velocity_1e5_m_per_s": 4.9, "resistivity_times_mean_free_path_1e-16_ohm_m2": 13.5, "lowest_plasma_frequency_eV": 2.21, "highest_plasma_frequency_eV": 5.08, "resistivity_times_mean_free_path_along_best_axis_1e-16_ohm_m2": 9.85, "resistivity_times_mean_free_path_along_worst_axis_1e-16_ohm_m2": 50.8}, "ground_state": {"method": "r²SCAN", "program": "dft", "energy_above_hull_meV_per_atom": 20, "magnetic_order": "none"}, "notes_on_the_results": {"notes": ["The plasma frequency is 5.08 eV in the ab plane and 2.21 along c, with a root mean square of 4.34. On their own k-mesh, these sums have 0.50 states per eV and atom at the Fermi level.", "The resistivity times λ is 9.85 × 10⁻¹⁶ Ω m² in the ab plane and 50.8 along c, with a harmonic mean of 13.5."]}, "run_times": {"this_property": ["r²SCAN single point with band energies (10 atoms, 256 k-points, bands at 60 k-points): 22 s on 4 vCPUs (AMD EPYC).", "r²SCAN single point with band energies, 9 runs (10 atoms, 256 k-points): from 12 s (bands at 157 k-points) to 32 s (bands at 1,022 k-points) on 16 vCPUs (AMD EPYC), summing to 3.3 min.", "BoltzTraP2, band interpolation and Boltzmann transport, 5 runs (10 atoms, 8 bands): from 5 s (60 irreducible k-points) to 29 s (2,044 irreducible k-points) on 4 vCPUs (Intel Xeon), summing to 55 s.", "Together these used 58 vCPU-minutes."]}}